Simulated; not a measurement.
{"formula": "Sn3SbTe4", "space_group": "I4/mmm", "property": "relaxed structure and formation energy", "method": {"name": "r²SCAN+rVV10", "program": "our DFT code"}, "notes": ["A learned potential took the relaxation's first steps, and DFT finished it. No distortion of lower symmetry was looked for, except any that an order of spins or orbitals brings, so the crystal may be unstable against one.", "The values with spin–orbit coupling rest on a further run, with no atom moved. All the others leave it out. In our tests on six compounds, our DFT code and VASP differed by 0.01 eV per atom on average in the coupling's effect on the formation energy.", "The hull is built from a list of measured and predicted phases of these elements, in the same method. Most of those were relaxed by a learned potential and then loosely by DFT, which in a few left the potential's cell as it was.", "The states at the Fermi level are averaged over about 0.1 eV.", "A label such as Sn1 counts that element's sites, in the structure's order.", "The formation energy is relative to grey Sn, rhombohedral Sb and trigonal Te.", "Our list of phases has no other structure of this formula, so none was compared."], "structure": {"cell": {"a": 6.331, "c": 12.552}, "sites": [["Sn", "2a", 0, 0, 0], ["Sn", "4d", 0, 0.5, 0.25], ["Sb", "2b", 0, 0, 0.5], ["Te", "4c", 0, 0.5, 0], ["Te", "4e", 0, 0, 0.2517]], "relaxed_in": "r²SCAN+rVV10", "before_relaxation": {"source": "a calculated one from the Alexandria database", "space_group": "I4/mmm", "cell": {"a": 6.409, "c": 12.633}, "sites": [["Sn", "2a", 0, 0, 0], ["Sn", "4d", 0, 0.5, 0.25], ["Sb", "2b", 0, 0, 0.5], ["Te", "4c", 0, 0.5, 0], ["Te", "4e", 0, 0, 0.2546]]}}, "values": {"formation_energy_eV_per_atom": -0.184, "energy_above_hull_meV_per_atom": 56, "cohesive_energy_eV_per_atom": 3.09, "band_gap_eV": 0.0, "states_at_fermi_level_per_eV_per_atom": 0.32, "unenhanced_sommerfeld_coefficient_mJ_per_K2_per_mol_of_atoms": 0.76, "density_g_per_cm3": 6.52, "volume_Å3_per_atom": 31.44, "magnetic_order": "none", "formation_energy_with_spin_orbit_eV_per_atom": -0.174, "band_gap_with_spin_orbit_eV": 0.0, "states_at_fermi_level_with_spin_orbit_per_eV_per_atom": 0.34, "dimensions_of_bonding": 3, "is_polar": false, "nearest_neighbours_Å": {"Sb–Te": 3.12, "Sn–Te": 3.14}, "neighbours": {"Sn1": "6 Te (2 at 3.16 and 4 at 3.17 Å) [SnTe₆ octahedron]", "Sn2": "6 Te (2 at 3.14 and 4 at 3.17 Å) [SnTe₆ octahedron]", "Sb": "6 Te (2 at 3.12 and 4 at 3.17 Å) [SbTe₆ octahedron]", "Te1": "4 Sn (2 at 3.14 and 2 at 3.17 Å) and 2 Sb at 3.17 Å", "Te2": "1 Sb at 3.12 Å and 5 Sn (1 at 3.16 and 4 at 3.17 Å)"}, "lowest_mixture_of_other_formulas": [{"formula": "SnTe", "space_group": "Fm-3m", "share_of_atoms": 0.722, "formation_energy_eV_per_atom": -0.283, "structure_is_from": "the Materials Project"}, {"formula": "SnSb6Te10", "space_group": "R-3m", "share_of_atoms": 0.236, "formation_energy_eV_per_atom": -0.151, "structure_is_by_analogy": true}, {"formula": "Sb", "share_of_atoms": 0.042}], "energy_above_that_mixture_meV_per_atom": 56}, "notes_on_the_results": {"notes": ["Through its 6 Te, Sn1 shares edges with 8 Sn and 4 Sb, and corners with 4 Sn (Sn–Te–Sn 180°) and 2 Sb. Through its 6 Te, Sn2 shares edges with 8 Sn and 4 Sb, and corners with 6 Sn (Sn–Te–Sn 179 to 180°). Through its 6 Te, Sb shares edges with 12 Sn, and corners with 2 Sn and 4 Sb (Sb–Te–Sb 180°).", "No lower state came from starting with parallel or opposed spins. The first, coarse run had moments, which died in the relaxation."], "on_the_method": {"known_error": "On compounds with a large volume per atom in our tests, it missed measured formation enthalpies by 0.06 eV per atom and volumes by 1.7% on average. Its competing phases and elements may have used any of our builds. Put on one zero, their energies agreed within 0.13 meV per atom in nine of ten, but about one magnetic run in fifty ended in another state."}}, "run_times": {"relaxation_and_ground_state": ["The learned potential PET-MAD, first guess at the structure, which DFT may not use (8 atoms): 14 s on 4 vCPUs (AMD EPYC).", "Our DFT code, r²SCAN+rVV10 single point, 6 runs (8 atoms): from 9 s (147 k-points, light settings) to 18 s (392 k-points) on 4 vCPUs (AMD EPYC), summing to 76 s.", "Our DFT code, r²SCAN+rVV10 single point, 2 runs (16 atoms, 64 k-points, spin-polarised, light settings): 9 to 12 s each on 16 vCPUs (AMD EPYC).", "Our DFT code, r²SCAN+rVV10 relaxation, 2 runs (8 atoms, 147 k-points, spin-polarised, 4 steps): 11 to 14 s each on 16 vCPUs (AMD EPYC).", "Our DFT code, r²SCAN+rVV10 single point with band energies (8 atoms, 200 k-points, bands at 100 k-points): 10 s on 16 vCPUs (AMD EPYC).", "Our DFT code, r²SCAN+rVV10 single point with density of states (8 atoms, 75 k-points, 600-point k-mesh for the density of states): 18 s on 4 vCPUs (AMD EPYC).", "Our DFT code, r²SCAN+rVV10+SOC single point with density of states (8 atoms, 75 k-points, 600-point k-mesh for the density of states): 20 s on 16 vCPUs (AMD EPYC).", "Together these used 27 vCPU-minutes."]}}